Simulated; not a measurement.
{"material": "amorphous Si₀.₉Pr₀.₁O₁.₉₅ on GaN", "family": "amorphous insulators on GaN and silicon carbide", "design": {"channel": "GaN", "host": "Si", "guest": "Pr", "share": 0.1, "nitrogen": 0}, "what": "band alignment of amorphous Si₀.₉Pr₀.₁O₁.₉₅ on GaN(0001)", "method": "The line-up is the mean of 10 stacks in r²SCAN, and the insulator's edges are the median of 6 vibrating cells in dielectric-dependent PBE0. All were quenched with the learned potential PET-MAD. The channel's edges are HSE06's, with spin–orbit coupling. The code is our DFT code, but for the channel's lattice and spin–orbit shift and the permittivity, which are VASP's. The interfaces are abrupt, with no interlayer. A stack has a gap if r²SCAN gives it over 0.3 eV at its one k-point. The others are averaged in, and the barriers are unsound if they are the majority. The optical permittivity is from r²SCAN in VASP.", "check_against_measurements": {"summary": "Barriers for holes were compared with 18 photoemission values from three groups, mostly of simple oxides on GaN. A change of insulator within one group's values was 0.63 eV off, against 1.03 eV for predicting no change, but among the metal oxides alone it was hardly better than predicting no change. Barriers for electrons failed the same check (1.6 eV off, no better than no change), and oxynitrides, the interface's own dipole and the other properties are unchecked.", "properties": {"barrier for holes": {"bar": "missed, with an error in a change of 0.63 eV, where 0.5 was allowed and predicting no change gives 1.03", "least_change_taken_as_resolved": "0.65 eV"}}, "failed": {"barrier for electrons": "an error in a change of 1.63 eV, against a bar of 0.50 and 1.60 for predicting no change"}}, "known_limit": "Against 12 measured cases on GaN and SiC, ten of this method's conduction edges were within about 0.8 eV, as often high as low. MgO's was about 3 eV too low, and that of an oxide of Al and Ti 1.5 eV too high. So a change in the barrier for electrons between insulators was no better than predicting none. Where our DFT code holds a lanthanide's 4f shell in the core, it uses pslibrary's PAW files with an added f projector. That projector was set by agreement with VASP, so a repeat in VASP isn't wholly independent.", "caveats": ["The learned potential treated Pr as La. DFT has Pr with its 4f shell in the core, so the edges leave out any 4f levels.", "By our own rule, a cell is partly crystallised if its cations' strongest Bragg peak is over half a perfect crystal's. Glassy ones have 0.15 to 0.4 of it, and some lie between.", "The hybrid's gaps of these glasses can miss those of real films by about 2 eV either way. Silica's is 9.9 eV against a measured 8.9 (Afanas'ev and Stesmans, 2000), and MgO's barriers on GaN are 2.3 eV for holes and 0.1 for electrons, against a measured 1.2 and 2.8 (Supardan and colleagues, 2019)."], "against_photoemission": "This very pair wasn't compared. In the check's SiO₂ on GaN, the barrier for holes is within 0.1 eV of the median of 2 series of measurements (whose values span 1.2 eV). This design may miss by another amount.", "percent_of_stacks_with_a_gap": 90.0, "channel_gap_ev": 3.154, "values": {"electron_barrier_ev": 3.583, "hole_barrier_ev": 2.134, "insulator_gap_ev": 8.872, "density_g_cm3": 2.58, "optical_permittivity": 2.256}, "standard_errors_of_sampling": {"electron_barrier_ev": 0.179, "hole_barrier_ev": 0.196, "insulator_gap_ev": 0.082, "density_g_cm3": 0.056, "optical_permittivity": 0.03}, "partly_crystallised_but_counted_with_the_rest": {"stacks": "0 of 10", "cells_of_the_glass": "0 of 6"}, "definitions": "The barrier for holes is the channel's valence edge less the insulator's, and that for electrons is the insulator's conduction edge less the channel's. By our own rule, the glass's valence edge passes over one filled level for every 20 anions, which in oxides usually puts it 0.2 to 0.7 eV under the highest, and with nitrogen can put it further. Its conduction edge passes over up to as many empty levels that are spread over fewer than ten atoms.", "run_times": ["r²SCAN and HSE06 on the channel's crystal in our DFT code (4 atoms): 11 s on 16 vCPUs (Intel Xeon).", "melt, quench and vibrations of the glass with PET-MAD, 6 runs (115 atoms): 2,128 to 2,393 s each on 4 vCPUs (AMD EPYC).", "r²SCAN relaxation of the glass in our DFT code, 6 runs (115 atoms): 228 to 1,319 s each on 16 vCPUs (Intel Xeon).", "levels of the glass in our DFT code, once with HSE06 and twice with dielectric-dependent PBE0, 6 runs (115 atoms): 410 to 557 s each on 16 vCPUs (Intel Xeon).", "melt and quench of the insulator on the channel with PET-MAD, 10 runs (295 atoms): 1,626 to 1,943 s each on 16 vCPUs (AMD EPYC, Intel Xeon).", "r²SCAN relaxation of the stack in our DFT code, 10 runs (385 atoms): 667 to 1,728 s each on 16 vCPUs (Intel Xeon)."]}